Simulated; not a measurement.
{"formula": "Rb8O3Br2", "space_group": "P6_3mc", "property": "Bader charges", "method": {"name": "r²SCAN+rVV10, with Bader's analysis of the density", "program": "our DFT code", "known_error": "In our tests on over 100 crystals, our DFT code's and VASP's mean charges of an element differed by 0.01 e in the median, and by about 0.3 e at most, in perchlorates, where our DFT code's match a calculation with all the electrons."}, "notes": ["A Bader charge is not an oxidation state: in a salt it's usually smaller, and in an alloy it also counts how the atoms share the space.", "Our own script averages the atoms' charges, and gives any maximum of the density on a bond between two like atoms of a non-metal or metalloid to those atoms."], "caution": "The crystal's structure or ground state is in some doubt; see the notes after the results.", "values": {"mean_charges_e": {"Rb": 0.77, "O": -1.49, "Br": -0.86}, "mean_basin_volumes_Å3": {"Rb": 30.4, "O": 22.9, "Br": 50.0}}, "structure": {"cell": {"a": 8.493, "c": 15.653}, "sites": [["Rb", "2a", 0, 0, 0], ["Rb", "2b", "1/3", "2/3", 0.1825], ["Rb", "6c", 0.1537, 0.8463, 0.6777], ["Rb", "6c", 0.4731, 0.5269, 0.997], ["O", "6c", 0.1637, 0.8363, 0.0922], ["Br", "2b", "1/3", "2/3", 0.3952], ["Br", "2b", "1/3", "2/3", 0.8187]], "relaxed_in": "r²SCAN+rVV10", "starting_structure": "a calculated one from the Alexandria database"}, "ground_state": {"method": "r²SCAN+rVV10", "program": "our DFT code", "energy_above_hull_meV_per_atom": 86, "magnetic_order": "none"}, "notes_on_the_results": {"notes": ["The basins leave out 16% of the cell, where the density is under 0.001 electrons per bohr³.", "The remaining notes are on the crystal's structure and ground state.", "At its size, the gap in r²SCAN+rVV10 is typically 20 to 40% too narrow, by our tests, and can be under half the real one."]}, "run_times": {"this_property": ["Our DFT code, r²SCAN+rVV10 single point with Bader charges (26 atoms, 75 k-points): 66 s on 16 vCPUs (Intel Xeon)."]}}